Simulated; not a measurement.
{"formula": "NaTlReF6", "space_group": "P-31c", "property": "magnetic ground state among collinear orders", "method": {"name": "r²SCAN", "program": "dft", "known_error": "On insulators without a U in our tests, it told rightly whether a magnet has a net moment or is an antiferromagnet in 124 of 135, missed measured ordered moments by 0.4 μB on average, and gave an order to 9 of 22 that really have none. Its competing phases and elements may have used any of our builds. Put on one zero, their energies agreed within 0.13 meV per atom in nine of ten, but about one magnetic run in fifty ended in another state."}, "notes": ["The moments are spins alone, and a site's is that within a sphere whose radius is about 0.4 of its atom's shortest bond. That holds only a third to three quarters of a 4d or 5d ion's spin.", "The values with spin–orbit coupling rest on a further run, with no atom moved and the spins started along c. All the others leave it out.", "With spin–orbit coupling a gap in r²SCAN is usually too narrow, so it needn't be nearer the real one than the gap without.", "The magnetic orders were compared without spin–orbit coupling, which is strong on Re, and can change which is lowest."], "caution": "Some of these results are doubtful; see the notes after them.", "values": {"magnetic_order": "antiferromagnetic", "kind_of_order_is_decided_in_this_method": false, "net_moment_μB_per_formula_unit": 0.0, "site_moments_μB": {"Re": [1.49, -1.49], "F": [0.07, -0.07]}, "with_spin_orbit": {"sizes_of_spin_moments_μB": {"Re": 1.45}}, "without_it_on_the_same_k_points": {"sizes_of_spin_moments_μB": {"Re": 1.49}}, "list_of_orders": [{"order": "the ground state's order (spins opposed in none of the Re–Re pairs at 5.77 Å and all at 6.65 Å)", "energy_meV_per_magnetic_atom": -0.2}, {"order": "spins opposed in 2/3 of the Re–Re pairs at 5.77 Å and 1/3 at 6.65 Å", "energy_meV_per_magnetic_atom": -0.1}, {"order": "spins opposed in none of the Re–Re pairs at 5.77 Å and half at 6.65 Å", "energy_meV_per_magnetic_atom": -0.1}, {"order": "spins opposed in 2/3 of the Re–Re pairs at 5.77 Å and half at 6.65 Å", "energy_meV_per_magnetic_atom": -0.1}, {"order": "parallel spins", "energy_meV_per_magnetic_atom": 0}]}, "structure": {"cell": {"a": 5.766, "c": 11.521}, "sites": [["Na", "2c", "1/3", "2/3", 0.25], ["Tl", "2b", 0, 0, 0], ["Re", "2d", "2/3", "1/3", 0.25], ["F", "12i", 0.0437, 0.391, 0.655]], "relaxed_in": "r²SCAN", "starting_structure": "a calculated one from the Alexandria database"}, "ground_state": {"method": "r²SCAN", "program": "dft", "energy_above_hull_meV_per_atom": 28}, "notes_on_the_results": {"notes": ["By their coarse meshes of k-points, the list's energies can be several meV off.", "The lowest orders that were compared lie within 1 meV per magnetic atom of each other, so in this method the crystal would order only below about 10 K, if at all, unless other pairs of spins couple more strongly.", "The magnetic order is undecided, since the lowest states are too close to rank with confidence. One of them has a net moment of 3.0 μB per formula unit, and the values are for another. Spins are parallel out to 5.77 Å, and opposed in all of the Re–Re pairs at 6.65 Å and in all at 8.80 Å. The spins form alternating (001) layers, 5.8 Å apart.", "This is the lowest state found from seven collinear starts. The list's distances and energies, per Re, are from rougher runs with fewer k-points, on the structure relaxed from parallel spins. With the full k-points, and relaxed only where that promised a gain, this state lies 0.2 meV per Re below parallel spins. Relaxing this order promised next to no gain, so its structure is the one to which the parallel start relaxed. The gap depends on the order: in r²SCAN and on the same k-points, another state, with a net moment of 3.0 μB per formula unit, has a gap that is 0.14 eV narrower. The list leaves out further states, from −0.1 up.", "Without a U, the gap in r²SCAN of a compound with moments on an open d shell can be several times too narrow."]}}